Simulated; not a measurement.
{"property": "binding of a point defect to a dislocation", "host": "GaP", "host_structure": "zinc-blende", "dislocation": "Lomer edge dislocation", "burgers_vector": "1/2⟨110⟩, 3.86 Å long", "line": "⟨110⟩", "glide_plane": "{001}", "core": "Ga core", "form": "5/7 ring (rings as seen along the line)", "defect": "Ti in place of Ga", "series": ["Substitutes for Ga, and its vacancy, at the Lomer edge dislocation (Ga core) in GaP, by defect", "Ti in place of Ga at the dislocations of GaP, by dislocation"], "definition": "The defect's energy in the perfect crystal less that at its best place found at the core, each over the same cell without it, so that a positive value means attraction. The defect is defined by the atoms added and removed, and may take any shape. The main value has the Fermi level at the middle of each method's own gap, and on each side the charge that HSE06 makes stable there, among those found. The cores' own bands keep their filling.", "cell": "A periodic cell of 560 atoms, 15.4 Å long along the line, has two straight dislocations of opposite sign. Each lies 19 Å from the nearest other, and the cell was strained to cancel its mean stress, except along the line. The two cores are chemically unlike, and can carry opposite charges, which shifts each one's electrostatic potential. One dislocation takes the defect.", "method": "Plane-wave PAW DFT in our DFT code, at 0 K, with no vibrations or spin–orbit coupling. Every run has a cutoff of 330 eV (the middle of its fade, and below the program's default for many elements) and Gaussian smearing of 0.01 eV. r²SCAN relaxed the structures, at its own lattice. The values in HSE06 and a dielectric-dependent r²SCAN hybrid (10.7% exact exchange, which is 1/ε∞ in r²SCAN) are single points on those. Each supercell's energy follows our DFT code's search for lower electronic states, magnetic ones included. The reference is a perfect supercell of 576 atoms with the same length along the line. Forces are under 0.02 eV/Å, at the k-point (¼, ¼, ¼). Charged cells have Kumagai and Oba's correction, with r²SCAN's static permittivity (a mean of 11.4), and the two cells are aligned by the potential at the atoms farthest from the cores. A charge counts only where our own test finds its carriers bound to the defect, and not spread through the cell or along a core. A carrier that only a hybrid's own relaxation would trap is missed.", "search": "At the core the learned potential PET-MAD made 54 relaxations, from unlike sites and from random leaps. At each charge of the main search another learned potential relaxed 33 starts. DFT relaxed 14 structures: the lowest of those and some sites picked for their strain or bonding, and at other charges its own lowest and some with a bond opened, and some for their likeness to the crystal's best. The perfect crystal was searched likewise, with 3 in DFT.", "known_errors": "This kind of calculation missed its small check against measurements. In Si, r²SCAN binds neutral O 44% and neutral B 90% more strongly than measured, and neutral Au 53% more weakly, though measurements average over sites. A weaker check of sites, mostly against images of nitride alloys, passed with 9 of 10: in eight cases in GaN, AlN and diamond (four from one experiment) r²SCAN puts the solute on the observed side of the core, as its size alone would, and in GaN it picks the dislocation that gathers more Al, but not the one that gathers more Mg. Binding energies in other hosts, and the charge levels, are unchecked. In 15 repeats, a cell with 1.8 times the atoms changed r²SCAN's binding by 0.025 eV (3%) on average, and by up to 0.08 eV (20%) for a charged dopant in GaAs. In 5, a longer line changed it by 0.016 eV (1%) on average. In 29 random cases, two searches from different seeds, one twice as wide and neither with exchanges of atoms, gave main values within 0.05 eV in 25. For a vacancy and an interstitial in SiC they differed by 0.6 and 0.7 eV (19 and 66%). In 6 cases the energy at some charge differed by over 0.1 eV, so the other charges and the levels are less sure. On 67 bindings in 14 semiconductors, r²SCAN in VASP differed by 0.024 eV (2%) on average, and at most by 0.18 eV (43%), for Cu in InP. That leaves out five in which VASP ended in another spin state, and those in which it gave no value. In 58 tests of r²SCAN, PBEsol and RPBE on small cells, these settings gave forces within 0.5% of those at 600 eV with the default cores.", "doubts": ["Some of these results are doubtful; see the notes after them."], "charge": {"at_the_core": 0, "in_the_perfect_crystal": 0}, "binding_energy_eV": {"r²SCAN": 0.62, "HSE06": 0.63, "dielectric-dependent r²SCAN hybrid": 0.64}, "by_charge": {"+1": {"r²SCAN at the core": "4 P at 2.40–2.49 Å, 0.0 μB", "r²SCAN in the perfect crystal": "4 P at 2.39 Å, 0.0 μB"}, "0": {"r²SCAN at the core": "4 P at 2.43–2.64 Å, 1.0 μB", "r²SCAN in the perfect crystal": "4 P at 2.42 Å, 1.0 μB", "binding_eV": {"r²SCAN": 0.62, "HSE06": 0.63}}, "−1": {"r²SCAN at the core": "leaves electrons in a band", "r²SCAN in the perfect crystal": "4 P at 2.43–2.44 Å, 2.0 μB"}}, "charge_levels": {"about": "Transitions between the charges that count, in eV above the perfect crystal's valence edge, so with no shallow, hydrogen-like ones. HSE06 has only the charges that r²SCAN makes stable, or nearly so, in or near its gap, at the core or in the crystal. The core's are given only within the window in which the clean core stays neutral, as judged by the clean array's bands and by opening a bond to trap two carriers.", "r²SCAN": {"crystal's_gap": 1.85, "in_the_perfect_crystal": {"+1/0": 0.57, "0/−1": 1.27}, "window": [0.34, 1.14], "at_the_core": {"+1/0": 0.78}, "binding_eV_with_the_Fermi_level_at_the_window's_ends": [0.62]}, "HSE06": {"crystal's_gap": 2.23, "in_the_perfect_crystal": {"+1/0": 0.57, "0/−1": 1.56}, "window": [0.5, 1.59], "at_the_core": {"+1/0": 0.79}, "binding_eV_with_the_Fermi_level_at_the_window's_ends": [0.6]}}, "by_place": {"about": "r²SCAN's binding at each unlike place that it relaxed, with the charge 0 there and in the perfect crystal. It leaves out 2 where the defect didn't hold that charge or the other dislocation changed, which may be lower. ", "columns": ["x from the core's middle (Å)", "y", "the clean site's volume (% over the crystal's)", "nearest atoms", "binding (eV)"], "rows": [[2.2, 1.2, 10.5, "4 P at 2.43–2.64 Å", 0.62], [-4.6, -1.4, 1.1, "4 P at 2.43–2.52 Å"], [0.0, 3.9, 11.0, "4 P at 2.48–2.53 Å", 0.42], [8.6, -1.3, 1.3, "4 P at 2.38–2.53 Å", 0.37], [-9.7, 7.0, 0.0, "4 P at 2.39–2.44 Å", 0.06, "between the dislocations"]]}, "structures_in_r²SCAN": {"about": "Of the main states. Atoms are given in Å from the guest, with z along the line, and at the core y normal to {001}. The crystal's nearest neighbours are 2.36 Å apart. A Löwdin charge depends on its basis, and suits only a comparison of the two places.", "clean_core": {"period_ang": 3.86, "in_7.71_ang_of_line": {"rings_of_3_4_5_or_7_atoms": {"5": 4, "7": 4}, "atoms_without_their_four_usual_neighbours": {"Ga bonded to 1 Ga and 3 P": 4}}, "shortest_and_longest_bonds_ang": {"Ga–P": [2.27, 2.62], "Ga–Ga": [2.42, 2.42]}, "least_and_greatest_bond_angle_deg": [99, 133]}, "at_the_core": {"ang_from_the_core's_middle": 2.5, "side": "away from the extra half-plane (stretched)", "clean_site's_Voronoi_volume_percent_over_the_crystal's": 10.5, "clean_site's_neighbours": {"P": 4}, "nearest_atoms": "4 P at 2.43–2.64 Å", "ang_off_its_site": 0.16, "host_atoms_that_moved_over_0.3_bonds": 0, "Lowdin_charge_e": 0.94, "moment_added_to_the_cell_muB": 1.0, "guest's_Hirshfeld_moment_muB": 0.89, "atoms": ["Ti 0.00 0.00 0.00", "P 0.70 -1.27 1.95", "P 0.70 -1.27 -1.95", "P 2.02 1.45 0.00", "P -2.35 1.21 0.00", "Ga -0.96 -2.93 1.91", "Ga -0.96 -2.93 -1.91", "Ga 0.19 0.03 3.87", "Ga 0.19 0.03 -3.87", "Ga 1.85 2.89 -1.91", "Ga 1.85 2.89 1.91", "Ga -2.24 2.67 1.93", "Ga -2.24 2.67 -1.93", "Ga 4.15 0.21 0.00", "P -0.42 -4.20 0.00"]}, "in_the_perfect_crystal": {"nearest_atoms": "4 P at 2.42 Å", "ang_off_its_site": 0.0, "host_atoms_that_moved_over_0.3_bonds": 0, "Lowdin_charge_e": 0.92, "moment_added_to_the_cell_muB": 1.0, "guest's_Hirshfeld_moment_muB": 0.82, "relaxation_volume_from_the_cell's_pressure_ang3": 5.9, "atoms": ["Ti 0.00 0.00 0.00", "P -0.02 2.42 0.00", "P 1.16 -0.82 -1.97", "P 1.16 -0.82 1.97", "P -2.29 -0.79 0.00", "Ga 0.00 0.00 3.86", "Ga 0.00 0.00 -3.86", "Ga 2.23 3.15 0.00", "Ga -2.23 -3.16 0.00", "Ga -1.13 3.18 -1.94", "Ga -1.13 3.18 1.94", "Ga -3.37 0.00 -1.94", "Ga -3.37 0.00 1.94", "Ga 3.37 -0.01 -1.94", "Ga 3.37 -0.01 1.94", "Ga 1.13 -3.17 1.94", "Ga 1.13 -3.17 -1.94"]}}, "notes_on_the_results": {"doubts": ["So whatever happens over about 5 Å from a core may owe more to the cell than to a lone dislocation."]}, "run_times": ["r²SCAN relaxation of the host alone in the dipole's cell, with a search for lower electronic states, in our DFT code (560 atoms): 37 s on one H200.", "a search of a defect's sites and shapes, with the learned potential PET-MAD, 2 runs (560 to 576 atoms): 205 to 247 s each on 16 vCPUs (AMD EPYC 9755).", "r²SCAN relaxation of the defect in the dipole's cell, with a search for lower electronic states, in our DFT code, 14 runs (560 atoms): 92 to 194 s each on one H100.", "relaxations with a learned potential, and not DFT, 6 runs (560 to 576 atoms): 4 to 9 s each on one shared H100.", "HSE06 single point of the defect in the dipole's cell, with a search for lower electronic states, in our DFT code, 4 runs (560 atoms): 142 to 453 s each on one H100.", "HSE06 single point of the host alone in the dipole's cell, with a search for lower electronic states, in our DFT code (560 atoms): 84 s on one H200.", "r²SCAN relaxation of carriers that the clean core traps, in the dipole's cell, with a search for lower electronic states, in our DFT code (560 atoms): 41 s on one H200.", "HSE06 single point of carriers that the clean core traps, in the dipole's cell, with a search for lower electronic states, in our DFT code (560 atoms): 81 s on one H100.", "r²SCAN relaxation of carriers that the clean core traps, in the dipole's cell, with a search for lower electronic states, in our DFT code (560 atoms): 63 s on one H100.", "dielectric-dependent r²SCAN hybrid single point of the defect in the dipole's cell, with a search for lower electronic states, in our DFT code (560 atoms): 315 s on one H100.", "dielectric-dependent r²SCAN hybrid single point of the host alone in the dipole's cell, with a search for lower electronic states, in our DFT code (560 atoms): 104 s on one H200.", "r²SCAN relaxation of the host alone in the perfect supercell, with a search for lower electronic states, in our DFT code (576 atoms): 35 s on one H200.", "r²SCAN relaxation of the defect in the perfect supercell, with a search for lower electronic states, in our DFT code, 3 runs (576 atoms): 80 to 112 s each on one H100.", "HSE06 single point of the defect in the perfect supercell, with a search for lower electronic states, in our DFT code, 3 runs (576 atoms): 114 to 627 s each on one H100.", "HSE06 single point of the host alone in the perfect supercell, with a search for lower electronic states, in our DFT code (576 atoms): 79 s on one H200.", "dielectric-dependent r²SCAN hybrid single point of the defect in the perfect supercell, with a search for lower electronic states, in our DFT code (576 atoms): 285 s on one H100.", "dielectric-dependent r²SCAN hybrid single point of the host alone in the perfect supercell, with a search for lower electronic states, in our DFT code (576 atoms): 112 s on one H200."]}